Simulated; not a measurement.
{"guest": "In", "face": "TiSi(210)", "about": "In in place of Si, from the face inwards. That bears on whether it gathers at the face of a growing film of TiSi, or is buried in it. The face was cut from the crystal with a = 6.52, b = 3.63, c = 4.99 Å, with Si and Ti outermost.", "method": "Plane-wave PAW DFT in VASP 6.6.1, with its usual datasets at 450 eV. rev-vdW-DF2 made the structures, from the proposals of the learned potential PET-MAD. RPBE, BEEF-vdW and r²SCAN+rVV10 are single points on those, with all lengths scaled to each one's own lattice. The face is an ideal one, in a small cell with no other defect, and energies are electronic unless they say otherwise. The slab is Ti40Si40, 10.6 Å thick with its lowest 24 atoms held, in a cell of 0.97 nm² by 24 Å. Its k-mesh is 2×2 shifted for structures and 3×4 shifted for energies, which are extrapolated from a Gaussian smearing of 0.2 eV, and have a dipole correction. The slab's runs have no spin, and each state was tested for a magnet from one start in rev-vdW-DF2. Against rev-vdW-DF2's, lengths are +1.0% in RPBE, +0.1% in BEEF-vdW, -0.2% in r²SCAN+rVV10. The guest is counted from InH3 less 3/2 H2, in the gas, and the atom that it replaces from solid Si, which needn't be in equilibrium with this compound.", "search": "One Si atom was replaced in each of 4 of its planes. At each site, PET-MAD relaxed 32 starts up to 1.5 Å off the site, and DFT the lowest one or two that stayed within 2.4 Å of it and left the other atoms on theirs. Any structure in which whole planes of the film had slid was set aside, even if lower, since these values are for the unfaulted film. The guest may be lower between the atoms, on top of the face, or where a neighbour has filled the site, none of which is sought here, and nor is any barrier.", "known_errors": ["Our check against measurements, mostly quoted ones, had only lone atoms in pure metals, with no halogen and only two on a lattice site. It added the interstitials' zero-point energies. For the deepest H's energy against the enthalpy of solution in the bulk, in 14 cases (H), rev-vdW-DF2 was off by a mean 0.11 eV (24% of their mean size), and by 21% in the changes between them, which met our mark. The first figure is 42% in RPBE, 52% in BEEF-vdW and 23% in r²SCAN+rVV10. For the face's state against the deepest, beside the enthalpy of segregation, in 15 cases (C, S, Si and H), rev-vdW-DF2 was off by a mean 0.29 eV (23% of their mean size), and by 56% in the changes between them, which missed our mark. The first figure is 25% in RPBE, 25% in BEEF-vdW and 30% in r²SCAN+rVV10. Those on a lattice site were off by 0.70 eV (50%) and 0.75 eV (79%), against measurements that we had marked beforehand as weak.", "In random samples, the differences between a case's states and tops moved by a mean 0.01 eV (1% of their mean size) and at most 0.10 eV, in 174 cases, with two more k-points each way in rev-vdW-DF2. Lone atoms' formation energies then moved by a mean 0.01 eV (1% of their mean size) and at most 0.14 eV, in 171 cases. The Bader charges' grid wasn't tested.", "Our DFT code, a second code with its own datasets, differed on the energies between states and tops by a mean 0.02 eV (1% of their mean size) and at most 0.14 eV, in 122 cases, and in r²SCAN+rVV10 by a mean 0.02 eV (1% of their mean size) and at most 0.15 eV, in 122 cases. It didn't repeat the formation energies.", "On lattice sites, a larger slab moved those differences in rev-vdW-DF2 by a mean 0.11 eV (13% of their mean size) and at most 0.53 eV, in 18 cases, and the formation energies by a mean 0.09 eV (5% of their mean size) and at most 0.59 eV, in 20 cases.", "Between the atoms, a larger slab moved those differences in rev-vdW-DF2 by a mean 0.08 eV (4% of their mean size) and at most 0.37 eV, in 9 cases, and the formation energies by a mean 0.05 eV (4% of their mean size) and at most 0.20 eV, in 9 cases.", "With three times the starts, on the same potential, 1 of 119 states and 1 of 15 tops were new or over 0.05 eV lower."], "sites": [{"site_under_the_outermost_atoms_Å": 0.0, "the_guest_lies": "in the site", "formation_energy_eV": {"rev-vdW-DF2": -1.08, "RPBE": -0.64, "BEEF-vdW": -0.93, "r²SCAN+rVV10": -0.99, "range": "0.44 eV, 48% of their mean size", "signs": "agree"}, "energy_over_that_at_5.0_Å_eV": {"rev-vdW-DF2": -1.24, "RPBE": -1.32, "BEEF-vdW": -1.45, "r²SCAN+rVV10": -1.24, "range": "0.21 eV, 16% of their mean size", "signs": "agree"}, "in_rev-vdW-DF2": {"move_off_the_site_Å": 0.49, "height_over_the_clean_face's_outermost_atoms_Å": 0.49, "nearest_neighbours_Å": {"Si": [2.63], "Ti": [2.75, 2.83, 2.9, 3.03, 3.14]}, "bader_charge_e": -0.61, "largest_move_of_a_film_atom_Å": 0.15, "it_and_its_neighbours_Å": "In 0.00 0.00 0.49; Si 0.97 2.12 -0.72; Ti -2.40 -1.00 -0.41; Ti 0.69 -2.40 -0.85; Ti 2.74 0.14 -0.44; Ti -1.63 2.17 -0.86; Ti 0.11 0.22 -2.64"}}, {"site_under_the_outermost_atoms_Å": 0.7, "the_guest_lies": "beside or over the vacancy, rather than in it", "formation_energy_eV": {"rev-vdW-DF2": -0.58, "RPBE": -0.15, "BEEF-vdW": -0.34, "r²SCAN+rVV10": -0.46, "range": "0.43 eV, 112% of their mean size", "signs": "agree"}, "energy_over_that_at_5.0_Å_eV": {"rev-vdW-DF2": -0.74, "RPBE": -0.82, "BEEF-vdW": -0.87, "r²SCAN+rVV10": -0.7, "range": "0.17 eV, 22% of their mean size", "signs": "agree"}, "in_rev-vdW-DF2": {"move_off_the_site_Å": 0.91, "height_over_the_clean_face's_outermost_atoms_Å": 0.24, "nearest_neighbours_Å": {"Si": [2.53], "Ti": [2.66, 2.77, 2.79, 2.87]}, "bader_charge_e": -0.53, "largest_move_of_a_film_atom_Å": 0.15, "it_and_its_neighbours_Å": "In 0.00 0.00 0.24; Si -2.46 0.52 0.01; Ti 1.63 -1.99 -0.43; Ti 2.23 1.24 -0.83; Ti -0.77 2.60 -0.42; Ti -1.66 -2.09 -0.80"}}, {"site_under_the_outermost_atoms_Å": 3.4, "the_guest_lies": "in the site", "formation_energy_eV": {"rev-vdW-DF2": 0.3, "RPBE": 0.81, "BEEF-vdW": 0.67, "r²SCAN+rVV10": 0.39, "range": "0.51 eV, 94% of their mean size", "signs": "agree"}, "energy_over_that_at_5.0_Å_eV": {"rev-vdW-DF2": 0.14, "RPBE": 0.13, "BEEF-vdW": 0.14, "r²SCAN+rVV10": 0.15, "range": "0.02 eV, 14% of their mean size", "signs": "agree"}, "in_rev-vdW-DF2": {"move_off_the_site_Å": 0.16, "height_over_the_clean_face's_outermost_atoms_Å": -3.26, "nearest_neighbours_Å": {"Si": [2.53, 2.55], "Ti": [2.63, 2.67, 2.67, 2.68, 2.7, 2.88, 2.94]}, "bader_charge_e": -0.8, "largest_move_of_a_film_atom_Å": 0.24, "it_and_its_neighbours_Å": "In 0.00 0.00 -3.26; Si -0.92 -2.24 -2.50; Si 1.58 -1.05 -4.98; Ti -0.61 2.46 -2.55; Ti -0.14 1.06 -5.71; Ti -0.04 -0.29 -0.61; Ti 2.50 0.96 -3.13; Ti -2.69 -0.21 -3.09; Ti 1.72 -2.23 -2.62; Ti -0.78 -2.14 -5.13"}}, {"site_under_the_outermost_atoms_Å": 5.0, "the_guest_lies": "in the site", "formation_energy_eV": {"rev-vdW-DF2": 0.16, "RPBE": 0.67, "BEEF-vdW": 0.52, "r²SCAN+rVV10": 0.24, "range": "0.51 eV, 128% of their mean size", "signs": "agree"}, "in_rev-vdW-DF2": {"move_off_the_site_Å": 0.14, "height_over_the_clean_face's_outermost_atoms_Å": -4.95, "nearest_neighbours_Å": {"Si": [2.55, 2.55], "Ti": [2.62, 2.68, 2.69, 2.7, 2.71, 2.89, 2.91]}, "bader_charge_e": -0.75, "largest_move_of_a_film_atom_Å": 0.21, "it_and_its_neighbours_Å": "In 0.00 0.00 -4.95; Si -0.08 -1.92 -3.27; Si 2.34 -0.64 -5.74; Ti -1.67 1.89 -5.67; Ti 1.74 2.03 -5.14; Ti -2.27 -1.43 -5.11; Ti -0.81 0.72 -2.47; Ti 0.26 -0.16 -7.63; Ti 0.76 -2.71 -5.60; Ti 2.16 -0.61 -3.09"}}], "run_times": ["rev-vdW-DF2 single points on a crystal at several volumes in VASP, 2 runs (2 to 8 atoms): 395 to 549 s each on 16 vCPUs (AMD EPYC, Intel Xeon).", "RPBE single points on a crystal at several volumes in VASP, 2 runs (2 to 8 atoms): 23 to 211 s each on 16 vCPUs (AMD EPYC, Intel Xeon).", "BEEF-vdW single points on a crystal at several volumes in VASP, 2 runs (2 to 8 atoms): 395 to 566 s each on 16 vCPUs (AMD EPYC, Intel Xeon).", "r²SCAN+rVV10 single points on a crystal at several volumes in VASP, 2 runs (2 to 8 atoms): 367 to 863 s each on 16 vCPUs (AMD EPYC).", "a search with the learned potential PET-MAD, 5 runs (80 atoms): 47 to 86 s each on 16 vCPUs (AMD EPYC).", "rev-vdW-DF2 relaxation of a slab in VASP, with the learned potential PET-MAD choosing the steps, 6 runs (80 atoms): 752 to 2,998 s each on 16 vCPUs (AMD EPYC, Intel Xeon).", "rev-vdW-DF2 single point on a slab in VASP, with Bader's charges by critic2, 10 runs (80 atoms): 3,027 to 14,492 s each on 16 vCPUs (AMD EPYC, Intel Xeon).", "RPBE, BEEF-vdW and r²SCAN+rVV10 single points on a slab in VASP, 5 runs (80 atoms): 6,242 to 28,774 s each on 16 vCPUs (AMD EPYC, Intel Xeon).", "rev-vdW-DF2 test for spin in VASP, 5 runs (80 atoms): 1,394 to 10,793 s each on 16 vCPUs (AMD EPYC).", "rev-vdW-DF2 relaxation of a molecule, and its single points in four functionals, in VASP, 2 runs (2 to 4 atoms): 132 to 344 s each on 16 vCPUs (AMD EPYC)."]}